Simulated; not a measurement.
{"formula": "Pd2SbTe2", "space_group": "C2/m", "property": "relaxed structure and formation energy", "method": {"name": "r²SCAN", "program": "dft", "known_error": "On compounds other than oxides and halides in our tests, it missed measured formation enthalpies by 0.06 eV per atom and volumes by 1.6% on average. Its competing phases and elements may have used any of our builds. Put on one zero, their energies agreed within 0.13 meV per atom in nine of ten, but about one magnetic run in fifty ended in another state."}, "notes": ["A learned potential took the relaxation's first steps, and DFT finished it. No distortion of lower symmetry was looked for, except any that an order of spins or orbitals brings, so the crystal may be unstable against one.", "The values with spin–orbit coupling rest on a further run, with no atom moved. All the others leave it out.", "The hull is built from a list of measured and predicted phases of these elements, in the same method. Most of those were relaxed by a learned potential and then loosely by DFT, which in a few left the potential's cell as it was.", "In our tests the cohesive energies of 22 transition metals missed by 0.4 eV per atom on average, and a compound carries its elements' errors in proportion.", "The states at the Fermi level are averaged over about 0.1 eV.", "The formation energy is relative to fcc Pd (ferromagnetic in r²SCAN, unlike the real metal; the moments lower that metal by about 10 meV per Pd atom), rhombohedral Sb and trigonal Te."], "caution": "Some of these results are doubtful; see the notes after them.", "structure": {"cell": {"a": 7.582, "b": 3.964, "c": 8.239, "beta": 110.7}, "sites": [["Pd", "4i", 0.3751, 0, 0.1725], ["Sb", "2a", 0, 0, 0], ["Te", "4i", 0.2492, 0, 0.6516]], "relaxed_in": "r²SCAN", "before_relaxation": {"source": "a calculated one from the Alexandria database", "space_group": "C2/m", "cell": {"a": 7.732, "b": 3.964, "c": 8.263, "beta": 111.73}, "sites": [["Pd", "4i", 0.3734, 0, 0.1718], ["Sb", "2a", 0, 0, 0], ["Te", "4i", 0.2517, 0, 0.6524]]}}, "values": {"formation_energy_eV_per_atom": -0.269, "energy_above_hull_meV_per_atom": 111, "cohesive_energy_eV_per_atom": 3.33, "band_gap_eV": 0.0, "states_at_fermi_level_per_eV_per_atom": 0.48, "unenhanced_sommerfeld_coefficient_mJ_per_K2_per_mol_of_atoms": 1.12, "density_g_per_cm3": 8.46, "volume_Å3_per_atom": 23.16, "magnetic_order": "none", "formation_energy_with_spin_orbit_eV_per_atom": -0.263, "band_gap_with_spin_orbit_eV": 0.0, "states_at_fermi_level_with_spin_orbit_per_eV_per_atom": 0.46, "dimensions_of_bonding": 3, "is_polar": false, "nearest_neighbours_Å": {"Pd–Sb": 2.69, "Pd–Te": 2.7}, "neighbours": {"Pd": "3 Sb (1 at 2.69 and 2 at 2.79 Å) and 3 Te (1 at 2.70 and 2 at 2.81 Å)", "Sb": "6 Pd (2 at 2.69 and 4 at 2.79 Å) [octahedron, angles 77 to 103°]", "Te": "3 Pd (1 at 2.70 and 2 at 2.81 Å) and 2 Te at 3.19 Å"}, "shortest_distances_of_other_pairs_Å": {"Pd–Pd": 3.43, "Sb–Sb": 3.96}, "lowest_mixture_of_other_formulas": [{"formula": "PdSbTe", "space_group": "P2_13", "share_of_atoms": 0.6, "formation_energy_eV_per_atom": -0.373, "structure_is_from": "the Materials Project"}, {"formula": "Pd3Te2", "space_group": "R32", "share_of_atoms": 0.25, "formation_energy_eV_per_atom": -0.398, "structure_is_from": "OQMD"}, {"formula": "PdTe2", "space_group": "P-3m1", "share_of_atoms": 0.15, "formation_energy_eV_per_atom": -0.334, "structure_is_from": "the Materials Project"}], "energy_above_that_mixture_meV_per_atom": 105}, "notes_on_the_results": {"notes": ["Through its 3 Te, Pd shares corners with 6 Pd (Pd–Te–Pd 90 to 102°). That count leaves out Sb.", "The crystal lies 111 meV per atom above another structure of this formula, one built by analogy with a form of Ni₂SbTe₂, in space group P6_3/mmc. That structure has a formation energy of −0.380 eV per atom and 23.3 Å³ per atom, and is listed with 10 atoms in its primitive cell. On its own mesh of k-points, that structure's gap is zero in r²SCAN.", "No lower state came from starting with parallel spins."]}, "run_times": {"relaxation_and_ground_state": ["The learned potential PET-MAD, first guess at the structure, which DFT may not use (5 atoms): 19 s on 4 vCPUs (Intel Xeon).", "r²SCAN single point, 5 runs (5 atoms): from 8 s (288 k-points, light settings) to 23 s (882 k-points) on 4 vCPUs, summing to 66 s.", "r²SCAN relaxation, 2 runs (5 atoms): 12 s (882 k-points, 7 steps) and 23 s (400 k-points, 9 steps) on 16 vCPUs (AMD EPYC).", "r²SCAN single point with band energies (5 atoms, 400 k-points, bands at 482 k-points): 21 s on 16 vCPUs (Intel Xeon).", "r²SCAN single point with density of states (5 atoms, 192 k-points, 1,536-point k-mesh for the density of states): 6 s on 16 vCPUs (AMD EPYC).", "r²SCAN+SOC single point with density of states (5 atoms, 192 k-points, 1,536-point k-mesh for the density of states): 33 s on 16 vCPUs (Intel Xeon).", "Together these used 31 vCPU-minutes."]}}